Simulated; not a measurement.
{"formula": "SmRu2", "space_group": "Fd-3m", "property": "Mössbauer parameters", "of": {"nucleus": "99Ru"}, "method": {"name": "r²SCAN", "program": "our DFT code", "known_error": "In our tests its isomer shifts missed 11 measured ones by 0.06 mm/s on average, of a range of 1.9."}, "notes": ["The parameters are for atoms at rest. Velocities are for the γ ray of 89.4 keV. The coupling is eQVzz, for the excited level's tabulated quadrupole moment Q of +231 mb (Stone, IAEA, INDC(NDS)-0833, 2021).", "The hyperfine field rests on the calculated magnetic order, leaves out its orbital and dipolar parts, which can be as large, and isn't given as a value. In our tests on two oxides, with parallel spins, it was 0.9 and 2.9 times the measured one.", "The isomer shift is against Ru metal, from the density at the nucleus by a straight line that is fitted to the measured shifts of 11 sites. Four of those are complex ions, which we calculated in salts of our own choice. We haven't compared this nucleus's calculated couplings with measured ones. Any hyperfine field from the 4f moments of Sm is left out.", "The gradients are those of the magnetic state, whose order, uneven filling of the orbitals or slight distortion can give a site a gradient or an asymmetry that the structure's symmetry forbids.", "The remaining notes are on the crystal's structure and ground state.", "A real form can lie above another if it is made at high pressure or temperature. DFT can also misrank two forms, as r²SCAN puts rutile above anatase, and hcp Co above bcc.", "Sm is calculated as trivalent, with its 4f electrons held in the core, so their moment and levels are left out. Its PAW file is pslibrary's, regenerated with an added f projector that was set by agreement with VASP."], "caution": "The crystal's structure or ground state is in some doubt; see the notes after the results.", "values": {"sites": {"Ru": {"isomer_shift_mm_per_s": 0.14, "quadrupole_coupling_mm_per_s": -0.23, "Vzz_1e21_V_per_m2": -2.92, "asymmetry": 0, "Vzz_axis": "along ⟨111⟩", "contact_hyperfine_field_T": null}}}, "structure": {"origin_choice": 2, "cell": {"a": 7.575}, "sites": [["Sm", "8a", 0.125, 0.125, 0.125], ["Ru", "16d", 0.5, 0.5, 0.5]], "relaxed_in": "r²SCAN", "starting_structure": "a measured one from the Crystallography Open Database"}, "ground_state": {"method": "r²SCAN", "program": "our DFT code", "energy_above_hull_meV_per_atom": 23, "magnetic_order_without_4f_moments": "ferromagnetic", "kind_of_order_is_decided_in_this_method": false}, "notes_on_the_results": {"notes": ["At Ru the calculation gives a contact hyperfine field of −4.7 T, counted as positive along the crystal's net spin moment.", "By Löwdin's projections, Ru's d orbitals hold 7.30 electrons, and dxy + dx²−y² − (dxz + dyz)/2 − dz² is +0.26, with z along the axis of Vzz. These counts move charge from anions to cations, so they compare only between sites with like neighbours, and to about 0.03 electron. A positive imbalance makes Vzz more positive, but uneven p orbitals, which aren't counted, often outweigh it.", "The remaining notes are on the crystal's structure and ground state.", "The crystal lies 23 meV per atom above another structure of this formula, one from the Materials Project in space group P6_3/mmc.", "The magnetic order is undecided, since the lowest states are too close to rank with confidence. DFT often gives a metal weak moments, outside its 4f shells, that the real one lacks, so this one's may not be real. In the real crystal, ordered 4f spins can induce such weak moments, and set their order."]}, "run_times": {"this_property": ["Our DFT code, r²SCAN single point with electric field gradients (6 atoms, 15×15×15 k-mesh, spin-polarised): 18 s on 16 vCPUs (AMD EPYC).", "Our DFT code, r²SCAN single point with electric field gradients (6 atoms, 12×12×12 k-mesh, spin-polarised): 30 s on 4 vCPUs (AMD EPYC).", "Our DFT code, r²SCAN single point (6 atoms, 1,024 k-points, spin-polarised): 28 s on 4 vCPUs (AMD EPYC).", "Together these used 8.7 vCPU-minutes."]}}